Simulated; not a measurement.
{"property": "formation energy and charge levels of a defect in a 2D semiconductor or insulator", "host": "monolayer MoS₂ (2H)", "formula": "MoS2", "defect": "the atoms of OH on a site of S", "symbol": "OH_S", "series": ["Groups on a site of S, in monolayer MoS₂, with what is put in changing", "Monolayers with OH on the site of an anion, with the host changing", "OH_S in monolayer MoS₂, with the biaxial strain changing"], "method": "Plane-wave PAW DFT in our DFT code, on a free-standing monolayer that repeats only in its plane, with no symmetry and no vibrations. r²SCAN+rVV10 made 80 rough relaxations in a cell of 48 sites at one k-point, from different sites, remade bonds, random moves and net spins, and from the lowest neutral shapes among 120 relaxations in the learned potential PET-MAD and in another. r²SCAN+rVV10 relaxed the lowest few at each charge in the main cell of 108 sites at Γ, and HSE06, which has no dispersion here, relaxed the lowest few of those, and each charge's shape at the next. r²SCAN+rVV10 also tried HSE06's lowest. rev-vdW-DF2 relaxed only r²SCAN+rVV10's lowest, or failing that HSE06's. Each of these three functionals has its own lattice, which is held. Forces were brought under 0.025 eV/Å. The charges from −2 to +2 were tried. The screened hybrid is a single point on HSE06's structure. It is r²SCAN with a share of exact exchange that follows the sheet's calculated screening, from 6% at short range to 100% at long range. Spin–orbit coupling is only in the values that name it, which are single points with any moment along the normal. Each listed charge's lowest state in the main cell was tested by our DFT code's search for lower electronic states. A charged cell is corrected to a lone defect by our own form of the dielectric-slab correction (after Komsa and others, Phys. Rev. X 4, 031044), with r²SCAN+rVV10's static polarisabilities and the far atoms' potentials.", "lab_check_and_known_error": "This kind missed its lab check for levels, sites and ionisation energies, and passed it for the type of doping. The levels were measured by tunnelling in Mo and W dichalcogenides on substrates, while these sheets are free, and are themselves uncertain by 0.1 to 0.35 eV. With spin–orbit shifts added, HSE06's one-electron levels missed 21 measured depths by 0.30 eV on average (14% of the gap, against a mark of 10%), mostly by being shallower, and ordered 87% of clearly different pairs rightly. Its charge transition levels missed 12 by 0.29 eV (15%), the screened hybrid's by 0.27 (14%), and both ordered only 55% rightly. HSE06 had the measured type of doping in 24 of 26 cases, and the site, shape or spin in 10 of 14, some of them measured on thicker crystals, and two hosts' ionisation energies missed by 3% on average. Before doubtful measurements were set aside those were 25 of 29, 10 of 15 and, for three hosts, 6%. No formation energy was checked against a measurement. In r²SCAN+rVV10, and mostly in Mo and W dichalcogenides, a cell about twice as large moved formation energies and levels by 0.02 eV on average (under 1% of the mean energy or gap), though a shallow carrier's can move by 0.2. In that functional VASP repeated 49 formation energies to 0.02 eV on average (0.7% of their mean size), and 99 levels to under 0.01 eV (0.3% of the gap). In 59 cases from across this kind, a search with three times the starts found an HSE06 state that was over 0.1 eV lower (4% of a typical gap) at 10 of 195 charges, by up to 0.85 eV, though at none in a Mo or W dichalcogenide.", "definitions": "A defect counts as named while its guests stay near their sites and no other atom leaves its own by most of a bond. Other defects of the same atoms, such as swaps, weren't searched in full. Charge transition levels are thermodynamic, between the lowest shapes and spins found at each charge, and include the weakly screened energy of charging a sheet in vacuum. Of the band gaps, only the screened hybrid's and G₀W₀'s have that energy too, so a level just beyond another method's edge (a negative depth) can be inside a free sheet's gap. The screened hybrid's depths can be a few tenths of an eV too large, as its gap is mostly wider than G₀W₀'s and lacks spin–orbit coupling. A substrate or a dielectric would narrow the gap, and make donors and acceptors shallower. A carrier spreads over the cell if its mean weight on the outer half of the atoms is over 60% of that on all. A charge that is only such a carrier isn't counted, and a method that doesn't hold a charge has no value for its levels. A defect that is positive at mid-gap acts as a donor, and one that is negative as an acceptor, while a neutral one may still be a deep trap. There two charges are given where a level lies within 0.1 eV, and a neutral defect's spread carrier counts as given up. The screening length is 2π times the in-plane polarisability. One-electron levels are Kohn–Sham eigenvalues above that method's valence band, aligned by the far atoms with no charge correction. They're among the ten bands on either side of the last filled one, less those that spread over the cell. Without spin or spin–orbit coupling each holds two electrons. HSE06's solid reservoirs have r²SCAN+rVV10's cells, which are scaled to its own minimum unless they hold layers, chains or molecules. In a limit that is rich in one of the host's elements, the monolayer sets the other's, and no further compound is considered. A method in which the monolayer is unstable against its elements has no such limits. Heights count from the bent sheet, and nearest atoms are in Å from the defect's middle, with z along the normal. Moments are Hirshfeld's. A small v is a vacancy.", "notes": ["OH_S(0) is counted, in r²SCAN+rVV10 and the runs that start from it, with another shape. There: One O lies 0.42 Å inwards from a site of S, with 1 H at 0.97 Å and 3 Mo at 2.17 (×2) and 2.20 Å. One H lies 0.54 Å outwards from a site of S, with 1 O at 0.97 Å.", "OH_S(-1) is counted, in r²SCAN+rVV10 and the runs that start from it, with a net spin of 0 μB and another shape. There: One O lies 0.10 Å inwards and 0.34 Å sideways from a site of S, with 1 H at 0.98 Å and 2 Mo at 2.15 Å. From it, that site's other neighbours are 1 Mo at 2.75 Å. One H lies 0.70 Å outwards and 0.90 Å sideways from a site of S, with 1 O at 0.98 Å.", "OH_S(-1) has another spin within 0.05 eV in HSE06, so its spin is undecided.", "At the charge +2, r²SCAN+rVV10 didn't hold a further hole at the defect.", "At the charge -2, HSE06 didn't hold a further electron at the defect.", "In the screened hybrid the charge -1 is stable over less than 0.15 eV, which is within the method's error."], "host_values": {"lattice_constants_Å": {"HSE06": [3.15], "r²SCAN+rVV10": [3.172], "rev-vdW-DF2": [3.17]}, "bonds_in_HSE06_Å": {"Mo–S": [2.39]}, "band_gap_eV": {"HSE06": 2.22, "screened hybrid": 2.75, "r²SCAN+rVV10": 1.77, "rev-vdW-DF2": 1.73, "r²SCAN+rVV10 with spin–orbit coupling": 1.73, "G₀W₀ from r²SCAN, on HSE06's structure": 2.49}, "valence_band_from_the_vacuum_eV": {"HSE06": -6.38, "screened hybrid": -6.66, "r²SCAN+rVV10": -6.16, "rev-vdW-DF2": -6.16, "r²SCAN+rVV10 with spin–orbit coupling": -6.12}, "static_screening_length_in_r²SCAN+rVV10_Å": 42.2, "formation_energy_eV_per_formula_unit": {"HSE06": -2.92, "r²SCAN+rVV10": -2.78, "rev-vdW-DF2": -2.68}}, "formation_energy_when_neutral_eV": {"caution": "Some of these results are doubtful; see the notes after them.", "from O₂ gas, H₂ gas and α-S": {"HSE06": -0.16, "r²SCAN+rVV10": -0.43, "rev-vdW-DF2": -0.32}, "on the two limits": "They are lower bounds, since a guest's own compounds with the host's elements may form first, which can raise them by several eV.", "Mo-rich, with O from O₂ gas and H from H₂ gas": {"HSE06": -1.62, "r²SCAN+rVV10": -1.82, "rev-vdW-DF2": -1.65}, "S-rich, with O from O₂ gas and H from H₂ gas": {"HSE06": -0.16, "r²SCAN+rVV10": -0.43, "rev-vdW-DF2": -0.32}, "notes_on_the_results": {"caution": ["At the charge 0, r²SCAN+rVV10 has another shape or spin than HSE06, and rev-vdW-DF2 starts from that."]}}, "charge_with_the_Fermi_level_at_mid_gap": {"HSE06": "+1", "screened hybrid": "+1", "r²SCAN+rVV10": "+1", "rev-vdW-DF2": "+1"}, "charges_stable_within_the_gap": {"HSE06": [1, 0], "screened hybrid": [1, 0, -1]}, "charge_transition_levels": [{"transition": "(+1/0)", "caution": "Some of these results are doubtful; see the notes after them.", "from_the_vacuum_eV": {"HSE06": -4.86, "screened hybrid": -4.84, "r²SCAN+rVV10": -4.89, "rev-vdW-DF2": -4.94, "r²SCAN+rVV10 with spin–orbit coupling": -4.89}, "above_the_valence_band_eV": {"HSE06": 1.52, "screened hybrid": 1.82, "r²SCAN+rVV10": 1.27, "rev-vdW-DF2": 1.22, "r²SCAN+rVV10 with spin–orbit coupling": 1.23}, "below_the_conduction_band_eV": {"HSE06": 0.7, "screened hybrid": 0.94, "r²SCAN+rVV10": 0.5, "rev-vdW-DF2": 0.5, "r²SCAN+rVV10 with spin–orbit coupling": 0.5}, "notes_on_the_results": {"caution": ["At the charge 0, r²SCAN+rVV10 has another shape or spin than HSE06, and rev-vdW-DF2 starts from that."]}}, {"transition": "(0/-1)", "caution": "Some of these results are doubtful; see the notes after them.", "from_the_vacuum_eV": {"HSE06": -3.99, "screened hybrid": -3.99, "r²SCAN+rVV10": -3.98, "rev-vdW-DF2": -4.19, "r²SCAN+rVV10 with spin–orbit coupling": -3.98}, "above_the_valence_band_eV": {"HSE06": 2.39, "screened hybrid": 2.67, "r²SCAN+rVV10": 2.18, "rev-vdW-DF2": 1.97, "r²SCAN+rVV10 with spin–orbit coupling": 2.14}, "below_the_conduction_band_eV": {"HSE06": -0.16, "screened hybrid": 0.08, "r²SCAN+rVV10": -0.41, "rev-vdW-DF2": -0.24, "r²SCAN+rVV10 with spin–orbit coupling": -0.41}, "notes_on_the_results": {"caution": ["At the charge 0, r²SCAN+rVV10 has another shape or spin than HSE06, and rev-vdW-DF2 starts from that. At the charge -1, r²SCAN+rVV10 has another shape or spin than HSE06, and rev-vdW-DF2 starts from that. At the charge -1 the carrier is lower when spread over the cell in r²SCAN+rVV10, where a higher state that holds it is counted."]}}], "agreement_of_the_methods": "HSE06, r²SCAN+rVV10 and rev-vdW-DF2 agree on the sign of the formation energy from the elements, and span 0.27 eV, or 63% of the largest. HSE06, screened hybrid, r²SCAN+rVV10 and rev-vdW-DF2 agree on its charge at mid-gap. From the vacuum, the 4 functionals' (+1/0) levels span 0.10 eV, or 5% of HSE06's gap. From the vacuum, the 4 functionals' (0/-1) levels span 0.21 eV, or 9% of HSE06's gap.", "states": [{"charge": 1, "method": "HSE06", "net_spin_μB": 0, "structure": "One O lies 0.40 Å inwards from a site of S, with 1 H at 0.96 Å and 3 Mo at 2.15 Å. One H lies 0.56 Å outwards from a site of S, with 1 O at 0.96 Å.", "Bader_charges_e": ["O -1.22", "H +0.64"], "one_electron_levels_in_the_gap_eV": {"HSE06": [], "r²SCAN+rVV10 with spin–orbit coupling": ["1.72 (×2): empty"]}, "charge_correction_eV": 0.79, "nearest_atoms": ["O 0.00 0.00 1.12", "H 0.00 0.00 2.08", "Mo 0.00 -1.80 -0.06", "Mo 1.56 0.90 -0.05", "Mo -1.56 0.90 -0.06", "S 0.00 0.00 -1.62", "S 1.55 -2.70 1.52", "S 1.56 2.70 1.52", "S -3.11 0.00 1.52", "S -1.55 -2.70 1.52", "S -1.56 2.70 1.52", "S 3.11 0.00 1.52"]}, {"charge": 0, "method": "HSE06", "net_spin_μB": 1, "structure": "One O lies 0.29 Å inwards and 0.19 Å sideways from a site of S, with 1 H at 0.96 Å and 3 Mo at 2.12 (×2) and 2.48 Å. One H lies 0.64 Å outwards and 0.44 Å sideways from a site of S, with 1 O at 0.96 Å.", "largest_moments_μB": ["Mo 0.71", "Mo 0.08", "Mo 0.08", "O 0.07"], "Bader_charges_e": ["O -1.21", "H +0.61"], "one_electron_levels_in_the_gap_eV": {"HSE06": ["1.09: up, filled, 65% on Mo, 25% on S, 8% on O"], "r²SCAN+rVV10 with spin–orbit coupling": ["1.52: filled"]}, "nearest_atoms": ["O 0.11 0.06 1.22", "H -0.11 -0.06 2.16", "Mo 0.25 -1.65 -0.02", "Mo -1.30 1.04 -0.02", "Mo 1.90 1.09 -0.15", "S 0.28 0.16 -1.59", "S -2.87 0.15 1.53", "S -1.31 -2.56 1.53", "S -1.28 2.85 1.53", "S 1.83 -2.53 1.53", "S 1.84 2.84 1.49", "S 3.39 0.17 1.49", "Mo -2.88 -1.66 -0.02"], "next_states_found": [{"higher_by_eV": {"HSE06": 0.02}, "net_spin_μB": 1, "structure": "One O lies 0.42 Å inwards from a site of S, with 1 H at 0.96 Å and 3 Mo at 2.15 and 2.19 (×2) Å. One H lies 0.54 Å outwards from a site of S, with 1 O at 0.96 Å."}]}, {"charge": -1, "method": "HSE06", "net_spin_μB": 2, "structure": "One O lies 0.45 Å inwards and 0.05 Å sideways from a site of S, with 1 H at 0.96 Å and 3 Mo at 2.19 Å. One H lies 0.51 Å outwards and 0.05 Å sideways from a site of S, with 1 O at 0.96 Å.", "largest_moments_μB": ["Mo 0.56", "Mo 0.56", "Mo 0.56", "Mo -0.10", "Mo -0.10", "O 0.06", "Mo -0.06"], "Bader_charges_e": ["O -1.23", "H +0.61"], "one_electron_levels_in_the_gap_eV": {"HSE06": ["1.55: up, filled, 70% on Mo, 26% on S", "1.66: up, filled, 74% on Mo, 23% on S", "0.12: down, filled, 67% on Mo, 33% on S", "0.19: down, filled, 71% on Mo, 27% on S"], "r²SCAN+rVV10 with spin–orbit coupling": ["0.03 (×2): filled", "1.45 (×2): filled"]}, "charge_correction_eV": 0.71, "nearest_atoms": ["O 0.00 0.00 1.07", "H 0.00 0.00 2.03", "Mo -1.62 0.94 -0.06", "Mo 0.11 -1.87 -0.07", "Mo 1.67 0.84 -0.07", "S 0.02 -0.01 -1.61", "S 1.59 2.65 1.50", "S -1.51 -2.70 1.50", "S 1.63 -2.74 1.53", "S -1.54 2.71 1.53", "S 3.19 -0.05 1.53", "S -3.11 -0.02 1.53"], "next_states_found": [{"higher_by_eV": {"HSE06": 0.05}, "net_spin_μB": 0, "structure": "One O lies 0.45 Å inwards and 0.06 Å sideways from a site of S, with 1 H at 0.96 Å and 3 Mo at 2.18 and 2.20 (×2) Å. One H lies 0.51 Å outwards and 0.07 Å sideways from a site of S, with 1 O at 0.96 Å. Its moments are opposed (a broken-symmetry state), so this isn't a true gap between multiplets."}, {"higher_by_eV": {"HSE06": 0.1}, "net_spin_μB": 0, "structure": "One O lies 0.08 Å inwards and 0.37 Å sideways from a site of S, with 1 H at 0.97 Å and 2 Mo at 2.14 Å. From it, that site's other neighbours are 1 Mo at 2.80 Å. One H lies 0.70 Å outwards and 0.95 Å sideways from a site of S, with 1 O at 0.97 Å."}]}], "lowest_neutral_shapes_of_the_search": [{"method": "r²SCAN+rVV10, roughly, in the small cell", "above_the_lowest_eV": 0.0, "net_spin_μB": 1, "structure": "One O lies 0.31 Å inwards and 0.16 Å sideways from a site of S, with 1 H at 0.97 Å and 3 Mo at 2.14 (×2) and 2.44 Å. One H lies 0.63 Å outwards and 0.39 Å sideways from a site of S, with 1 O at 0.97 Å."}, {"method": "r²SCAN+rVV10, roughly, in the small cell", "above_the_lowest_eV": 0.01, "net_spin_μB": 1, "structure": "One O lies 0.39 Å inwards and 0.06 Å sideways from a site of S, with 1 H at 0.97 Å and 3 Mo at 2.16 (×2) and 2.28 Å. One H lies 0.57 Å outwards and 0.13 Å sideways from a site of S, with 1 O at 0.97 Å."}, {"method": "r²SCAN+rVV10, roughly, in the small cell", "above_the_lowest_eV": 0.58, "net_spin_μB": 1, "structure": "One O lies 0.51 Å inwards from a site of S, with 3 Mo at 2.06 Å. One H lies 1.02 Å beyond the sheet's outer plane of atoms, leaning from its nearest atom, with 1 S at 1.38 Å."}, {"method": "r²SCAN+rVV10, roughly, in the small cell", "above_the_lowest_eV": 0.9, "net_spin_μB": 1, "structure": "One O lies 0.51 Å inwards and 0.08 Å sideways from a site of S, with 3 Mo at 2.04 (×2) and 2.06 Å. One H lies 1.23 Å beyond the sheet's outer plane of atoms, in line with a site of S along the normal, with 1 S at 1.36 Å."}], "run_times": ["r²SCAN+rVV10 single point in our DFT code (48 atoms): 16 s on 4 vCPUs (AMD EPYC).", "r²SCAN+rVV10 rough relaxations of the search, up to eight in turn, in our DFT code, 17 runs (49 atoms): 43 to 5,481 s each on 4 vCPUs (AMD EPYC, Intel Xeon).", "relaxations with a learned potential, and not DFT (49 atoms): 9 s on one shared H100.", "relaxations with the learned potential PET-MAD, and not DFT (49 atoms): 138 s on 16 vCPUs (AMD EPYC).", "r²SCAN+rVV10 single point in our DFT code, 5 runs (108 to 109 atoms): 28 to 72 s each on 16 vCPUs (AMD EPYC).", "r²SCAN+rVV10 relaxation in our DFT code, 9 runs (109 atoms): 36 to 1,821 s each on 16 vCPUs (AMD EPYC, Intel Xeon).", "HSE06 single point in our DFT code (108 atoms): 13 s on one H200.", "HSE06 relaxation in our DFT code, 2 runs (109 atoms): 15 to 32 s each on one H100.", "HSE06 relaxation in our DFT code, 7 runs (109 atoms): 13 to 45 s each on one H200.", "HSE06 search for a lower electronic state in our DFT code, 3 runs (109 atoms): 40 to 51 s each on one H200.", "r²SCAN+rVV10 search for a lower electronic state in our DFT code, 4 runs (109 atoms): 237 to 439 s each on 16 vCPUs (AMD EPYC, Intel Xeon).", "screened hybrid single point in our DFT code (108 atoms): 24 s on one H200.", "screened hybrid single point with a search for a lower electronic state in our DFT code (109 atoms): 39 s on one H100.", "rev-vdW-DF2 single point in our DFT code (108 atoms): 30 s on 16 vCPUs (AMD EPYC).", "rev-vdW-DF2 relaxation with a search for a lower electronic state in our DFT code, 3 runs (109 atoms): 43 to 300 s each on 16 vCPUs (AMD EPYC).", "r²SCAN+rVV10 spin–orbit single point in our DFT code (108 atoms): 11 s on one H200.", "r²SCAN+rVV10 spin–orbit single point with a search for a lower electronic state in our DFT code, 3 runs (109 atoms): 19 to 46 s each on one H200.", "HSE06 search for a lower electronic state in our DFT code, 2 runs (109 atoms): 2,614 to 3,585 s each on 16 vCPUs (AMD EPYC, Intel Xeon).", "screened hybrid single point with a search for a lower electronic state in our DFT code, 2 runs (109 atoms): 103 to 117 s each on one H200."]}